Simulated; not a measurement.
{"material": "amorphous Al₀.₈Ca₀.₂O₀.₈₅N₀.₃₇ on 4H-SiC", "family": "amorphous insulators on GaN and silicon carbide", "design": {"channel": "4H-SiC", "host": "Al", "guest": "Ca", "share": 0.2, "nitrogen": 0.3}, "what": "one periodic stack of amorphous Al₀.₈Ca₀.₂O₀.₈₅N₀.₃₇ and 4H-SiC(0001), with two interfaces", "formula": "Al43Ca11C120H24N23O53Si120", "method": "Quenched from the melt with the learned potential PET-MAD, and partly relaxed in r²SCAN with the channel's inner planes held. The barriers use this stack's line-up, HSE06 edges for the channel, and dielectric-dependent PBE0 edges for the vibrating glass. The channel is two mirrored halves, whose backs are capped with hydrogen and face each other across a gap.", "check_against_measurements": {"summary": "Barriers for holes were compared with 18 photoemission values from three groups, mostly of simple oxides on GaN. A change of insulator within one group's values was 0.63 eV off, against 1.03 eV for predicting no change, but among the metal oxides alone it was hardly better than predicting no change. Barriers for electrons failed the same check (1.6 eV off, no better than no change), and oxynitrides, the interface's own dipole and the other properties are unchecked.", "properties": {"barrier for holes": {"bar": "missed, with an error in a change of 0.63 eV, where 0.5 was allowed and predicting no change gives 1.03", "least_change_taken_as_resolved": "0.65 eV"}}, "failed": {"barrier for electrons": "an error in a change of 1.63 eV, against a bar of 0.50 and 1.60 for predicting no change"}}, "known_limit": "Against 12 measured cases on GaN and SiC, ten of this method's conduction edges were within about 0.8 eV, as often high as low. MgO's was about 3 eV too low, and that of an oxide of Al and Ti 1.5 eV too high. So a change in the barrier for electrons between insulators was no better than predicting none.", "caveats": ["By our own rule, a cell is partly crystallised if its cations' strongest Bragg peak is over half a perfect crystal's. Glassy ones have 0.15 to 0.4 of it, and some lie between.", "The hybrid's gaps of these glasses can miss those of real films by about 2 eV either way. Silica's is 9.9 eV against a measured 8.9 (Afanas'ev and Stesmans, 2000), and MgO's barriers on GaN are 2.3 eV for holes and 0.1 for electrons, against a measured 1.2 and 2.8 (Supardan and colleagues, 2019)."], "against_photoemission": "This very pair wasn't compared. In the check's Al₂O₃ on 4H-SiC, the insulator's conduction edge over the channel's valence edge is 0.82 eV below one group's measured value, and the barrier for holes is 0.71 eV above one group's measured value. Nitrogen moves the valence edge, and this design may miss by another amount.", "quench_ps": 13.8, "partly_crystallised": false, "strongest_bragg_peak_of_the_cations": 0.285, "barriers_ev": {"electrons": 0.345, "holes": 1.519}, "r2scan_gap_at_one_k_point_ev": 1.958, "largest_force_left_ev_angstrom": 0.045, "structure_from_learned_potential": {"lattice_angstrom": [[9.228, 5.328, 0.0], [-9.228, 5.328, 0.0], [0.0, 0.0, 45.982]], "sites_fractional": [["Si", 0.9985, 0.4996, 0.6002], ["Si", 0.1672, 0.8372, 0.598], ["Si", 0.0075, 0.0041, 0.5956], ["Si", 0.1661, 0.3314, 0.5971], ["Si", 0.3313, 0.6718, 0.5961], ["Si", 0.335, 0.1702, 0.5967], ["Si", 0.4977, 0.5024, 0.5954], ["Si", 0.6564, 0.8301, 0.5943], ["Si", 0.5005, 0.0066, 0.5974], ["Si", 0.6666, 0.3369, 0.594], ["Si", 0.8324, 0.6727, 0.5963], ["Si", 0.8327, 0.1651, 0.596], ["C", 0.1625, 0.6669, 0.5843], ["C", 0.3318, 0.0021, 0.5827], ["C", 0.1692, 0.1702, 0.5817], ["C", 0.3303, 0.5024, 0.5831], ["C", 0.496, 0.8372, 0.5817], ["C", 0.4991, 0.3365, 0.5819], ["C", 0.6641, 0.6671, 0.5817], ["C", 0.8329, 0.9976, 0.5836], ["C", 0.6686, 0.169, 0.5821], ["C", 0.8363, 0.5048, 0.5834], ["C", 0.0021, 0.8362, 0.5825], ["C", 0.0003, 0.3351, 0.584], ["Si", 0.1652, 0.6665, 0.5422], ["Si", 0.3325, 1.0, 0.5418], ["Si", 0.1674, 0.1672, 0.5411], ["Si", 0.3324, 0.5002, 0.5415], ["Si", 0.4988, 0.8341, 0.541], ["Si", 0.4994, 0.3336, 0.541], ["Si", 0.6663, 0.6663, 0.5409], ["Si", 0.8334, 0.9995, 0.5415], ["Si", 0.6668, 0.1666, 0.5412], ["Si", 0.8349, 0.5012, 0.5418], ["Si", 0.0011, 0.8341, 0.5415], ["Si", 0.0003, 0.3345, 0.542], ["C", 0.1667, 0.5, 0.5276], ["C", 0.3333, 0.8333, 0.5276], ["C", 0.1667, 1.0, 0.5276], ["C", 0.3333, 0.3333, 0.5276], ["C", 0.5, 0.6667, 0.5276], ["C", 0.5, 0.1667, 0.5276], ["C", 0.6667, 0.5, 0.5276], ["C", 0.8333, 0.8333, 0.5276], ["C", 0.6667, 1.0, 0.5276], ["C", 0.8333, 0.3333, 0.5276], ["C", 0.0, 0.6667, 0.5276], ["C", 0.0, 0.1667, 0.5276], ["Si", 0.1667, 0.5, 0.4865], ["Si", 0.3333, 0.8333, 0.4865], ["Si", 0.1667, 1.0, 0.4865], ["Si", 0.3333, 0.3333, 0.4865], ["Si", 0.5, 0.6667, 0.4865], ["Si", 0.5, 0.1667, 0.4865], ["Si", 0.6667, 0.5, 0.4865], ["Si", 0.8333, 0.8333, 0.4865], ["Si", 0.6667, 1.0, 0.4865], ["Si", 0.8333, 0.3333, 0.4865], ["Si", 0.0, 0.6667, 0.4865], ["Si", 0.0, 0.1667, 0.4865], ["C", 0.1667, 0.6667, 0.4727], ["C", 0.3333, 0.0, 0.4727], ["C", 0.1667, 0.1667, 0.4727], ["C", 0.3333, 0.5, 0.4727], ["C", 0.5, 0.8333, 0.4727], ["C", 0.5, 0.3333, 0.4727], ["C", 0.6667, 0.6667, 0.4727], ["C", 0.8333, 0.0, 0.4727], ["C", 0.6667, 0.1667, 0.4727], ["C", 0.8333, 0.5, 0.4727], ["C", 0.0, 0.8333, 0.4727], ["C", 0.0, 0.3333, 0.4727], ["Si", 0.1667, 0.6667, 0.4317], ["Si", 0.3333, 0.0, 0.4317], ["Si", 0.1667, 0.1667, 0.4317], ["Si", 0.3333, 0.5, 0.4317], ["Si", 0.5, 0.8333, 0.4317], ["Si", 0.5, 0.3333, 0.4317], ["Si", 0.6667, 0.6667, 0.4317], ["Si", 0.8333, 0.0, 0.4317], ["Si", 0.6667, 0.1667, 0.4317], ["Si", 0.8333, 0.5, 0.4317], ["Si", 0.0, 0.8333, 0.4317], ["Si", 0.0, 0.3333, 0.4317], ["C", 1.0, 0.5, 0.4181], ["C", 0.1667, 0.8333, 0.4181], ["C", 0.0, 0.0, 0.4181], ["C", 0.1667, 0.3333, 0.4181], ["C", 0.3333, 0.6667, 0.4181], ["C", 0.3333, 0.1667, 0.4181], ["C", 0.5, 0.5, 0.4181], ["C", 0.6667, 0.8333, 0.4181], ["C", 0.5, 1.0, 0.4181], ["C", 0.6667, 0.3333, 0.4181], ["C", 0.8333, 0.6667, 0.4181], ["C", 0.8333, 0.1667, 0.4181], ["Si", 1.0, 0.5, 0.3769], ["Si", 0.1667, 0.8333, 0.3769], ["Si", 0.0, 0.0, 0.3769], ["Si", 0.1667, 0.3333, 0.3769], ["Si", 0.3333, 0.6667, 0.3769], ["Si", 0.3333, 0.1667, 0.3769], ["Si", 0.5, 0.5, 0.3769], ["Si", 0.6667, 0.8333, 0.3769], ["Si", 0.5, 1.0, 0.3769], ["Si", 0.6667, 0.3333, 0.3769], ["Si", 0.8333, 0.6667, 0.3769], ["Si", 0.8333, 0.1667, 0.3769], ["C", 0.1667, 0.6667, 0.3632], ["C", 0.3333, 0.0, 0.3632], ["C", 0.1667, 0.1667, 0.3632], ["C", 0.3333, 0.5, 0.3632], ["C", 0.5, 0.8333, 0.3632], ["C", 0.5, 0.3333, 0.3632], ["C", 0.6667, 0.6667, 0.3632], ["C", 0.8333, 0.0, 0.3632], ["C", 0.6667, 0.1667, 0.3632], ["C", 0.8333, 0.5, 0.3632], ["C", 0.0, 0.8333, 0.3632], ["C", 0.0, 0.3333, 0.3632], ["H", 0.1667, 0.6667, 0.34], ["H", 0.3333, 0.0, 0.34], ["H", 0.1667, 0.1667, 0.34], ["H", 0.3333, 0.5, 0.34], ["H", 0.5, 0.8333, 0.34], ["H", 0.5, 0.3333, 0.34], ["H", 0.6667, 0.6667, 0.34], ["H", 0.8333, 0.0, 0.34], ["H", 0.6667, 0.1667, 0.34], ["H", 0.8333, 0.5, 0.34], ["H", 0.0, 0.8333, 0.34], ["H", 0.0, 0.3333, 0.34], ["Si", 0.0018, 0.5057, 0.9998], ["Si", 0.1668, 0.8368, 0.9987], ["Si", 0.0015, 0.0071, 0.9984], ["Si", 0.1695, 0.3427, 0.002], ["Si", 0.3338, 0.6712, 0.0024], ["Si", 0.3387, 0.1743, 0.9995], ["Si", 0.495, 0.4997, 0.0013], ["Si", 0.6679, 0.8355, 0.001], ["Si", 0.5043, 0.003, 0.9989], ["Si", 0.6661, 0.3372, 0.9991], ["Si", 0.8388, 0.6704, 0.0009], ["Si", 0.8406, 0.1752, 0.9977], ["C", 0.1672, 0.6717, 0.0138], ["C", 0.3358, 0.0043, 0.0117], ["C", 0.1696, 0.1724, 0.0127], ["C", 0.3343, 0.5058, 0.0155], ["C", 0.5015, 0.8366, 0.0143], ["C", 0.5008, 0.3367, 0.0143], ["C", 0.6676, 0.6671, 0.013], ["C", 0.8351, 0.0051, 0.0125], ["C", 0.6704, 0.17, 0.0122], ["C", 0.835, 0.5023, 0.0137], ["C", 0.0031, 0.8408, 0.0132], ["C", 0.0017, 0.3391, 0.0138], ["Si", 0.1662, 0.6674, 0.0549], ["Si", 0.3338, 0.0009, 0.0541], ["Si", 0.1671, 0.1673, 0.0545], ["Si", 0.3334, 0.5009, 0.0559], ["Si", 0.5003, 0.8342, 0.0552], ["Si", 0.5002, 0.3336, 0.055], ["Si", 0.6669, 0.6664, 0.0547], ["Si", 0.8338, 0.0013, 0.0542], ["Si", 0.6677, 0.1671, 0.0539], ["Si", 0.8336, 0.5, 0.0547], ["Si", 0.0008, 0.835, 0.0545], ["Si", 0.9996, 0.3341, 0.0548], ["C", 0.1667, 0.5, 0.0683], ["C", 0.3333, 0.8333, 0.0683], ["C", 0.1667, 1.0, 0.0683], ["C", 0.3333, 0.3333, 0.0683], ["C", 0.5, 0.6667, 0.0683], ["C", 0.5, 0.1667, 0.0683], ["C", 0.6667, 0.5, 0.0683], ["C", 0.8333, 0.8333, 0.0683], ["C", 0.6667, 1.0, 0.0683], ["C", 0.8333, 0.3333, 0.0683], ["C", 0.0, 0.6667, 0.0683], ["C", 0.0, 0.1667, 0.0683], ["Si", 0.1667, 0.5, 0.1095], ["Si", 0.3333, 0.8333, 0.1095], ["Si", 0.1667, 1.0, 0.1095], ["Si", 0.3333, 0.3333, 0.1095], ["Si", 0.5, 0.6667, 0.1095], ["Si", 0.5, 0.1667, 0.1095], ["Si", 0.6667, 0.5, 0.1095], ["Si", 0.8333, 0.8333, 0.1095], ["Si", 0.6667, 1.0, 0.1095], ["Si", 0.8333, 0.3333, 0.1095], ["Si", 0.0, 0.6667, 0.1095], ["Si", 0.0, 0.1667, 0.1095], ["C", 0.1667, 0.6667, 0.1232], ["C", 0.3333, 0.0, 0.1232], ["C", 0.1667, 0.1667, 0.1232], ["C", 0.3333, 0.5, 0.1232], ["C", 0.5, 0.8333, 0.1232], ["C", 0.5, 0.3333, 0.1232], ["C", 0.6667, 0.6667, 0.1232], ["C", 0.8333, 0.0, 0.1232], ["C", 0.6667, 0.1667, 0.1232], ["C", 0.8333, 0.5, 0.1232], ["C", 0.0, 0.8333, 0.1232], ["C", 0.0, 0.3333, 0.1232], ["Si", 0.1667, 0.6667, 0.1643], ["Si", 0.3333, 0.0, 0.1643], ["Si", 0.1667, 0.1667, 0.1643], ["Si", 0.3333, 0.5, 0.1643], ["Si", 0.5, 0.8333, 0.1643], ["Si", 0.5, 0.3333, 0.1643], ["Si", 0.6667, 0.6667, 0.1643], ["Si", 0.8333, 0.0, 0.1643], ["Si", 0.6667, 0.1667, 0.1643], ["Si", 0.8333, 0.5, 0.1643], ["Si", 0.0, 0.8333, 0.1643], ["Si", 0.0, 0.3333, 0.1643], ["C", 1.0, 0.5, 0.1778], ["C", 0.1667, 0.8333, 0.1778], ["C", 0.0, 0.0, 0.1778], ["C", 0.1667, 0.3333, 0.1778], ["C", 0.3333, 0.6667, 0.1778], ["C", 0.3333, 0.1667, 0.1778], ["C", 0.5, 0.5, 0.1778], ["C", 0.6667, 0.8333, 0.1778], ["C", 0.5, 1.0, 0.1778], ["C", 0.6667, 0.3333, 0.1778], ["C", 0.8333, 0.6667, 0.1778], ["C", 0.8333, 0.1667, 0.1778], ["Si", 1.0, 0.5, 0.219], ["Si", 0.1667, 0.8333, 0.219], ["Si", 0.0, 0.0, 0.219], ["Si", 0.1667, 0.3333, 0.219], ["Si", 0.3333, 0.6667, 0.219], ["Si", 0.3333, 0.1667, 0.219], ["Si", 0.5, 0.5, 0.219], ["Si", 0.6667, 0.8333, 0.219], ["Si", 0.5, 1.0, 0.219], ["Si", 0.6667, 0.3333, 0.219], ["Si", 0.8333, 0.6667, 0.219], ["Si", 0.8333, 0.1667, 0.219], ["C", 0.1667, 0.6667, 0.2327], ["C", 0.3333, 0.0, 0.2327], ["C", 0.1667, 0.1667, 0.2327], ["C", 0.3333, 0.5, 0.2327], ["C", 0.5, 0.8333, 0.2327], ["C", 0.5, 0.3333, 0.2327], ["C", 0.6667, 0.6667, 0.2327], ["C", 0.8333, 0.0, 0.2327], ["C", 0.6667, 0.1667, 0.2327], ["C", 0.8333, 0.5, 0.2327], ["C", 0.0, 0.8333, 0.2327], ["C", 0.0, 0.3333, 0.2327], ["H", 0.1667, 0.6667, 0.256], ["H", 0.3333, 0.0, 0.256], ["H", 0.1667, 0.1667, 0.256], ["H", 0.3333, 0.5, 0.256], ["H", 0.5, 0.8333, 0.256], ["H", 0.5, 0.3333, 0.256], ["H", 0.6667, 0.6667, 0.256], ["H", 0.8333, 0.0, 0.256], ["H", 0.6667, 0.1667, 0.256], ["H", 0.8333, 0.5, 0.256], ["H", 0.0, 0.8333, 0.256], ["H", 0.0, 0.3333, 0.256], ["O", 0.4936, 0.377, 0.9175], ["Al", 0.1055, 0.1353, 0.7232], ["Al", 0.3439, 0.3475, 0.6527], ["O", 0.3376, 0.6883, 0.6322], ["Al", 0.468, 0.6684, 0.6561], ["Al", 0.0028, 0.5005, 0.7994], ["O", 0.4634, 0.3394, 0.6809], ["N", 0.8569, 0.4521, 0.7378], ["O", 0.7106, 0.9329, 0.7231], ["Al", 0.1751, 0.5155, 0.948], ["Al", 0.364, 0.6557, 0.8918], ["O", 0.5324, 0.1718, 0.7728], ["O", 0.2123, 0.512, 0.9107], ["O", 0.845, 0.1641, 0.6319], ["O", 0.5062, 0.7647, 0.9153], ["N", 0.8496, 0.5475, 0.7995], ["O", 0.4252, 0.6931, 0.733], ["Ca", 0.6238, 0.2444, 0.7218], ["O", 0.3324, 0.6714, 0.9652], ["Al", 0.9972, 0.6877, 0.9423], ["Al", 0.5319, 0.2335, 0.933], ["O", 0.4082, 0.0775, 0.9127], ["Al", 0.1093, 0.9301, 0.7574], ["Al", 0.7627, 0.7976, 0.65], ["O", 0.1531, 0.8261, 0.9631], ["N", 0.698, 0.9695, 0.7811], ["N", 0.9883, 0.4969, 0.6403], ["Ca", 0.6607, 0.6367, 0.9407], ["Al", 0.5, 0.8259, 0.9497], ["O", 0.7056, 0.2596, 0.9141], ["Al", 0.4095, 0.9742, 0.8829], ["N", 0.1394, 0.6778, 0.8206], ["O", 0.0099, 0.8165, 0.9146], ["N", 0.1733, 0.2358, 0.9185], ["Al", 0.8292, 0.3958, 0.9422], ["N", 0.1436, 0.8017, 0.7344], ["Al", 0.7508, 0.1436, 0.8946], ["O", 0.8736, 0.1973, 0.9621], ["O", 0.6494, 0.8215, 0.9654], ["O", 0.8529, 0.6741, 0.9654], ["Al", 0.9862, 0.1301, 0.6577], ["O", 0.0345, 0.0213, 0.6315], ["Ca", 0.824, 0.8152, 0.7077], ["Al", 0.8362, 0.0387, 0.7514], ["Al", 0.2778, 0.6755, 0.7971], ["O", 0.9748, 0.337, 0.8129], ["O", 0.4658, 0.4876, 0.966], ["Al", 0.6711, 0.9657, 0.8216], ["O", 0.485, 0.5043, 0.6316], ["O", 0.3147, 0.9945, 0.6798], ["N", 0.2617, 0.1104, 0.7404], ["O", 0.9678, 0.9602, 0.7423], ["O", 0.6838, 0.2535, 0.6761], ["O", 0.0655, 0.8989, 0.7946], ["N", 0.8354, 0.6888, 0.6334], ["Al", 0.5282, 0.8628, 0.7136], ["Al", 0.017, 0.4064, 0.7385], ["O", 0.6349, 0.6097, 0.8218], ["Al", 0.003, 0.733, 0.8115], ["O", 0.8648, 0.2952, 0.8712], ["O", 0.9238, 0.6653, 0.6866], ["O", 0.7092, 0.6606, 0.8927], ["O", 0.8487, 0.0724, 0.9104], ["Al", 0.948, 0.2395, 0.8444], ["Al", 0.3337, 0.3365, 0.9434], ["O", 0.5475, 0.0293, 0.8182], ["N", 0.8846, 0.5386, 0.912], ["O", 0.9822, 0.2846, 0.6759], ["Al", 0.99, 0.6762, 0.6499], ["Al", 0.2166, 0.3591, 0.8869], ["N", 0.0107, 0.5163, 0.9612], ["Ca", 0.6839, 0.493, 0.6648], ["O", 0.1191, 0.2664, 0.8552], ["Al", 0.556, 0.4813, 0.8837], ["O", 0.2825, 0.9784, 0.8561], ["Al", 0.1922, 0.0248, 0.6544], ["N", 0.3427, 0.1822, 0.6346], ["Al", 0.1319, 0.4676, 0.6736], ["Al", 0.412, 0.2433, 0.7671], ["O", 0.0063, 0.0259, 0.9627], ["Al", 0.7877, 0.3987, 0.8844], ["Al", 0.1697, 0.7784, 0.8545], ["O", 0.6252, 0.6748, 0.6777], ["Ca", 0.1882, 0.3555, 0.7919], ["Al", 0.9999, 0.6214, 0.7164], ["N", 0.1652, 0.8373, 0.6372], ["O", 0.6277, 0.8036, 0.6298], ["O", 0.5718, 0.8027, 0.8425], ["O", 0.6605, 0.333, 0.6294], ["N", 0.6632, 0.3387, 0.9626], ["N", 0.124, 0.5495, 0.7087], ["N", 0.133, 0.5382, 0.7689], ["Al", 0.5165, 0.183, 0.651], ["O", 0.128, 0.1243, 0.6832], ["O", 0.5034, 0.9809, 0.9634], ["Al", 0.7559, 0.56, 0.8337], ["O", 0.3493, 0.1933, 0.9629], ["Ca", 0.4466, 0.4928, 0.713], ["O", 0.2947, 0.7725, 0.8808], ["O", 0.8337, 0.0517, 0.8425], ["O", 0.1839, 0.368, 0.9658], ["O", 0.3657, 0.828, 0.7742], ["Al", 0.3019, 0.9749, 0.7183], ["Al", 0.8916, 0.6909, 0.8896], ["N", 0.559, 0.4358, 0.7541], ["N", 0.4052, 0.5185, 0.873], ["Ca", 0.1863, 0.017, 0.9304], ["Ca", 0.5046, 0.2014, 0.8261], ["N", 0.3665, 0.5767, 0.8054], ["O", 0.5891, 0.0171, 0.8801], ["N", 0.6568, 0.4126, 0.8608], ["O", 0.4493, 0.8061, 0.6783], ["O", 0.1682, 0.3143, 0.6331], ["O", 0.3152, 0.4923, 0.6728], ["Ca", 0.1406, 0.0649, 0.8334], ["Al", 0.4818, 0.6142, 0.8357], ["Ca", 0.7133, 0.8714, 0.8805], ["Al", 0.2498, 0.6853, 0.7412], ["Al", 0.7423, 0.4747, 0.7649], ["Al", 0.9833, 0.1453, 0.9381], ["O", 0.4745, 0.9897, 0.7257], ["O", 0.321, 0.2235, 0.8015], ["Ca", 0.5639, 0.6876, 0.7757], ["Al", 0.5301, 0.0003, 0.7789], ["Al", 0.3555, 0.8668, 0.6533], ["N", 0.4982, 0.0182, 0.6337], ["Al", 0.843, 0.2999, 0.6551], ["N", 0.9542, 0.7293, 0.8516], ["N", 0.0088, 0.2244, 0.7423], ["O", 0.8528, 0.9531, 0.6706]]}, "structure_after_r2scan": {"lattice_angstrom": [[9.228, 5.328, 0.0], [-9.228, 5.328, 0.0], [0.0, 0.0, 45.982]], "sites_fractional": [["Si", 0.9967, 0.4946, 0.5998], ["Si", 0.1661, 0.833, 0.5977], ["Si", 0.0056, 0.001, 0.5954], ["Si", 0.1656, 0.3285, 0.5967], ["Si", 0.3307, 0.6678, 0.5959], ["Si", 0.3325, 0.1655, 0.5961], ["Si", 0.4966, 0.4992, 0.595], ["Si", 0.6561, 0.8269, 0.5944], ["Si", 0.4996, 0.0037, 0.5976], ["Si", 0.6645, 0.3334, 0.594], ["Si", 0.8314, 0.6685, 0.5963], ["Si", 0.8317, 0.1615, 0.5958], ["C", 0.1618, 0.6633, 0.5841], ["C", 0.331, 0.9985, 0.5825], ["C", 0.1673, 0.1669, 0.5814], ["C", 0.3296, 0.4996, 0.5827], ["C", 0.4958, 0.8344, 0.582], ["C", 0.4975, 0.3333, 0.5817], ["C", 0.6637, 0.6644, 0.5817], ["C", 0.8314, 0.9945, 0.5834], ["C", 0.6678, 0.1665, 0.5822], ["C", 0.8345, 0.5009, 0.5833], ["C", 0.0007, 0.8331, 0.5825], ["C", 0.9993, 0.3313, 0.5838], ["Si", 0.1652, 0.6658, 0.5421], ["Si", 0.3324, 0.9993, 0.5417], ["Si", 0.1671, 0.1667, 0.541], ["Si", 0.3322, 0.4998, 0.5414], ["Si", 0.4989, 0.8338, 0.5412], ["Si", 0.4991, 0.3331, 0.541], ["Si", 0.6662, 0.6658, 0.541], ["Si", 0.8331, 0.9988, 0.5415], ["Si", 0.6667, 0.1661, 0.5413], ["Si", 0.8345, 0.5005, 0.5418], ["Si", 0.0009, 0.8336, 0.5415], ["Si", 0.0001, 0.3338, 0.542], ["C", 0.1667, 0.5, 0.5276], ["C", 0.3333, 0.8333, 0.5276], ["C", 0.1667, 1.0, 0.5276], ["C", 0.3333, 0.3333, 0.5276], ["C", 0.5, 0.6667, 0.5276], ["C", 0.5, 0.1667, 0.5276], ["C", 0.6667, 0.5, 0.5276], ["C", 0.8333, 0.8333, 0.5276], ["C", 0.6667, 1.0, 0.5276], ["C", 0.8333, 0.3333, 0.5276], ["C", 0.0, 0.6667, 0.5276], ["C", 0.0, 0.1667, 0.5276], ["Si", 0.1667, 0.5, 0.4865], ["Si", 0.3333, 0.8333, 0.4865], ["Si", 0.1667, 1.0, 0.4865], ["Si", 0.3333, 0.3333, 0.4865], ["Si", 0.5, 0.6667, 0.4865], ["Si", 0.5, 0.1667, 0.4865], ["Si", 0.6667, 0.5, 0.4865], ["Si", 0.8333, 0.8333, 0.4865], ["Si", 0.6667, 1.0, 0.4865], ["Si", 0.8333, 0.3333, 0.4865], ["Si", 0.0, 0.6667, 0.4865], ["Si", 0.0, 0.1667, 0.4865], ["C", 0.1667, 0.6667, 0.4727], ["C", 0.3333, 0.0, 0.4727], ["C", 0.1667, 0.1667, 0.4727], ["C", 0.3333, 0.5, 0.4727], ["C", 0.5, 0.8333, 0.4727], ["C", 0.5, 0.3333, 0.4727], ["C", 0.6667, 0.6667, 0.4727], ["C", 0.8333, 0.0, 0.4727], ["C", 0.6667, 0.1667, 0.4727], ["C", 0.8333, 0.5, 0.4727], ["C", 0.0, 0.8333, 0.4727], ["C", 0.0, 0.3333, 0.4727], ["Si", 0.1667, 0.6667, 0.4317], ["Si", 0.3333, 0.0, 0.4317], ["Si", 0.1667, 0.1667, 0.4317], ["Si", 0.3333, 0.5, 0.4317], ["Si", 0.5, 0.8333, 0.4317], ["Si", 0.5, 0.3333, 0.4317], ["Si", 0.6667, 0.6667, 0.4317], ["Si", 0.8333, 0.0, 0.4317], ["Si", 0.6667, 0.1667, 0.4317], ["Si", 0.8333, 0.5, 0.4317], ["Si", 0.0, 0.8333, 0.4317], ["Si", 0.0, 0.3333, 0.4317], ["C", 1.0, 0.5, 0.4181], ["C", 0.1667, 0.8333, 0.4181], ["C", 0.0, 0.0, 0.4181], ["C", 0.1667, 0.3333, 0.4181], ["C", 0.3333, 0.6667, 0.4181], ["C", 0.3333, 0.1667, 0.4181], ["C", 0.5, 0.5, 0.4181], ["C", 0.6667, 0.8333, 0.4181], ["C", 0.5, 1.0, 0.4181], ["C", 0.6667, 0.3333, 0.4181], ["C", 0.8333, 0.6667, 0.4181], ["C", 0.8333, 0.1667, 0.4181], ["Si", 1.0, 0.5, 0.3769], ["Si", 0.1667, 0.8333, 0.3769], ["Si", 0.0, 0.0, 0.3769], ["Si", 0.1667, 0.3333, 0.3769], ["Si", 0.3333, 0.6667, 0.3769], ["Si", 0.3333, 0.1667, 0.3769], ["Si", 0.5, 0.5, 0.3769], ["Si", 0.6667, 0.8333, 0.3769], ["Si", 0.5, 1.0, 0.3769], ["Si", 0.6667, 0.3333, 0.3769], ["Si", 0.8333, 0.6667, 0.3769], ["Si", 0.8333, 0.1667, 0.3769], ["C", 0.1667, 0.6667, 0.3632], ["C", 0.3333, 0.0, 0.3632], ["C", 0.1667, 0.1667, 0.3632], ["C", 0.3333, 0.5, 0.3632], ["C", 0.5, 0.8333, 0.3632], ["C", 0.5, 0.3333, 0.3632], ["C", 0.6667, 0.6667, 0.3632], ["C", 0.8333, 0.0, 0.3632], ["C", 0.6667, 0.1667, 0.3632], ["C", 0.8333, 0.5, 0.3632], ["C", 0.0, 0.8333, 0.3632], ["C", 0.0, 0.3333, 0.3632], ["H", 0.1667, 0.6667, 0.34], ["H", 0.3333, 0.0, 0.34], ["H", 0.1667, 0.1667, 0.34], ["H", 0.3333, 0.5, 0.34], ["H", 0.5, 0.8333, 0.34], ["H", 0.5, 0.3333, 0.34], ["H", 0.6667, 0.6667, 0.34], ["H", 0.8333, 0.0, 0.34], ["H", 0.6667, 0.1667, 0.34], ["H", 0.8333, 0.5, 0.34], ["H", 0.0, 0.8333, 0.34], ["H", 0.0, 0.3333, 0.34], ["Si", 0.0013, 0.5018, 0.9997], ["Si", 0.1656, 0.8323, 0.9987], ["Si", 0.0008, 0.0027, 0.9986], ["Si", 0.1691, 0.3384, 0.0019], ["Si", 0.333, 0.6675, 0.0023], ["Si", 0.3378, 0.1698, 0.9997], ["Si", 0.4939, 0.4955, 0.001], ["Si", 0.6675, 0.8322, 0.0008], ["Si", 0.5037, 0.9989, 0.9987], ["Si", 0.6653, 0.3332, 0.9988], ["Si", 0.8377, 0.6666, 0.0005], ["Si", 0.8401, 0.1712, 0.9977], ["C", 0.167, 0.6682, 0.0138], ["C", 0.3351, 0.0003, 0.0117], ["C", 0.1691, 0.1689, 0.0128], ["C", 0.3338, 0.5026, 0.0154], ["C", 0.5009, 0.8331, 0.0142], ["C", 0.5002, 0.3332, 0.0142], ["C", 0.6669, 0.664, 0.0128], ["C", 0.8345, 0.0016, 0.0125], ["C", 0.6697, 0.1664, 0.0122], ["C", 0.8343, 0.4992, 0.0136], ["C", 0.0021, 0.8369, 0.0132], ["C", 0.0014, 0.3354, 0.0138], ["Si", 0.1662, 0.6668, 0.0549], ["Si", 0.3337, 0.0001, 0.054], ["Si", 0.1671, 0.1668, 0.0545], ["Si", 0.3334, 0.5004, 0.0557], ["Si", 0.5001, 0.8335, 0.0551], ["Si", 0.5001, 0.3331, 0.0548], ["Si", 0.6667, 0.6657, 0.0546], ["Si", 0.8335, 0.0006, 0.0542], ["Si", 0.6675, 0.1663, 0.0539], ["Si", 0.8335, 0.4994, 0.0545], ["Si", 0.0005, 0.8343, 0.0544], ["Si", 0.9995, 0.3336, 0.0548], ["C", 0.1667, 0.5, 0.0683], ["C", 0.3333, 0.8333, 0.0683], ["C", 0.1667, 1.0, 0.0683], ["C", 0.3333, 0.3333, 0.0683], ["C", 0.5, 0.6667, 0.0683], ["C", 0.5, 0.1667, 0.0683], ["C", 0.6667, 0.5, 0.0683], ["C", 0.8333, 0.8333, 0.0683], ["C", 0.6667, 1.0, 0.0683], ["C", 0.8333, 0.3333, 0.0683], ["C", 0.0, 0.6667, 0.0683], ["C", 0.0, 0.1667, 0.0683], ["Si", 0.1667, 0.5, 0.1095], ["Si", 0.3333, 0.8333, 0.1095], ["Si", 0.1667, 1.0, 0.1095], ["Si", 0.3333, 0.3333, 0.1095], ["Si", 0.5, 0.6667, 0.1095], ["Si", 0.5, 0.1667, 0.1095], ["Si", 0.6667, 0.5, 0.1095], ["Si", 0.8333, 0.8333, 0.1095], ["Si", 0.6667, 1.0, 0.1095], ["Si", 0.8333, 0.3333, 0.1095], ["Si", 0.0, 0.6667, 0.1095], ["Si", 0.0, 0.1667, 0.1095], ["C", 0.1667, 0.6667, 0.1232], ["C", 0.3333, 0.0, 0.1232], ["C", 0.1667, 0.1667, 0.1232], ["C", 0.3333, 0.5, 0.1232], ["C", 0.5, 0.8333, 0.1232], ["C", 0.5, 0.3333, 0.1232], ["C", 0.6667, 0.6667, 0.1232], ["C", 0.8333, 0.0, 0.1232], ["C", 0.6667, 0.1667, 0.1232], ["C", 0.8333, 0.5, 0.1232], ["C", 0.0, 0.8333, 0.1232], ["C", 0.0, 0.3333, 0.1232], ["Si", 0.1667, 0.6667, 0.1643], ["Si", 0.3333, 0.0, 0.1643], ["Si", 0.1667, 0.1667, 0.1643], ["Si", 0.3333, 0.5, 0.1643], ["Si", 0.5, 0.8333, 0.1643], ["Si", 0.5, 0.3333, 0.1643], ["Si", 0.6667, 0.6667, 0.1643], ["Si", 0.8333, 0.0, 0.1643], ["Si", 0.6667, 0.1667, 0.1643], ["Si", 0.8333, 0.5, 0.1643], ["Si", 0.0, 0.8333, 0.1643], ["Si", 0.0, 0.3333, 0.1643], ["C", 1.0, 0.5, 0.1778], ["C", 0.1667, 0.8333, 0.1778], ["C", 0.0, 0.0, 0.1778], ["C", 0.1667, 0.3333, 0.1778], ["C", 0.3333, 0.6667, 0.1778], ["C", 0.3333, 0.1667, 0.1778], ["C", 0.5, 0.5, 0.1778], ["C", 0.6667, 0.8333, 0.1778], ["C", 0.5, 1.0, 0.1778], ["C", 0.6667, 0.3333, 0.1778], ["C", 0.8333, 0.6667, 0.1778], ["C", 0.8333, 0.1667, 0.1778], ["Si", 1.0, 0.5, 0.219], ["Si", 0.1667, 0.8333, 0.219], ["Si", 0.0, 0.0, 0.219], ["Si", 0.1667, 0.3333, 0.219], ["Si", 0.3333, 0.6667, 0.219], ["Si", 0.3333, 0.1667, 0.219], ["Si", 0.5, 0.5, 0.219], ["Si", 0.6667, 0.8333, 0.219], ["Si", 0.5, 1.0, 0.219], ["Si", 0.6667, 0.3333, 0.219], ["Si", 0.8333, 0.6667, 0.219], ["Si", 0.8333, 0.1667, 0.219], ["C", 0.1667, 0.6667, 0.2327], ["C", 0.3333, 0.0, 0.2327], ["C", 0.1667, 0.1667, 0.2327], ["C", 0.3333, 0.5, 0.2327], ["C", 0.5, 0.8333, 0.2327], ["C", 0.5, 0.3333, 0.2327], ["C", 0.6667, 0.6667, 0.2327], ["C", 0.8333, 0.0, 0.2327], ["C", 0.6667, 0.1667, 0.2327], ["C", 0.8333, 0.5, 0.2327], ["C", 0.0, 0.8333, 0.2327], ["C", 0.0, 0.3333, 0.2327], ["H", 0.1667, 0.6667, 0.256], ["H", 0.3333, 0.0, 0.256], ["H", 0.1667, 0.1667, 0.256], ["H", 0.3333, 0.5, 0.256], ["H", 0.5, 0.8333, 0.256], ["H", 0.5, 0.3333, 0.256], ["H", 0.6667, 0.6667, 0.256], ["H", 0.8333, 0.0, 0.256], ["H", 0.6667, 0.1667, 0.256], ["H", 0.8333, 0.5, 0.256], ["H", 0.0, 0.8333, 0.256], ["H", 0.0, 0.3333, 0.256], ["O", 0.4894, 0.3626, 0.9174], ["Al", 0.1039, 0.1173, 0.7233], ["Al", 0.3431, 0.3395, 0.6514], ["O", 0.3371, 0.6809, 0.6321], ["Al", 0.4665, 0.6571, 0.6556], ["Al", 0.003, 0.4829, 0.7996], ["O", 0.465, 0.3239, 0.6786], ["N", 0.8586, 0.4354, 0.7379], ["O", 0.7094, 0.9156, 0.7234], ["Al", 0.1743, 0.5083, 0.9479], ["Al", 0.3646, 0.641, 0.8918], ["O", 0.5311, 0.1499, 0.7727], ["O", 0.2114, 0.4997, 0.9107], ["O", 0.8437, 0.1572, 0.6317], ["O", 0.5057, 0.7504, 0.9156], ["N", 0.8497, 0.5296, 0.7994], ["O", 0.4247, 0.6742, 0.7325], ["Ca", 0.6337, 0.2221, 0.722], ["O", 0.331, 0.6663, 0.9649], ["Al", 0.9941, 0.677, 0.9425], ["Al", 0.5283, 0.2214, 0.9336], ["O", 0.4046, 0.0644, 0.913], ["Al", 0.1095, 0.9127, 0.7574], ["Al", 0.7608, 0.7871, 0.6503], ["O", 0.1499, 0.8179, 0.9632], ["N", 0.6977, 0.9514, 0.7812], ["N", 0.9856, 0.4884, 0.6398], ["Ca", 0.6571, 0.6324, 0.9404], ["Al", 0.4987, 0.8192, 0.9495], ["O", 0.7023, 0.2465, 0.9145], ["Al", 0.406, 0.9586, 0.8836], ["N", 0.1392, 0.6598, 0.8208], ["O", 0.0072, 0.8042, 0.9143], ["N", 0.1701, 0.2233, 0.9187], ["Al", 0.828, 0.3846, 0.9424], ["N", 0.1455, 0.7855, 0.7345], ["Al", 0.7459, 0.128, 0.8959], ["O", 0.8731, 0.192, 0.9619], ["O", 0.6487, 0.8175, 0.9653], ["O", 0.8494, 0.667, 0.965], ["Al", 0.9818, 0.1164, 0.6583], ["O", 0.0315, 0.0161, 0.6313], ["Ca", 0.8216, 0.7972, 0.7078], ["Al", 0.8358, 0.0202, 0.7516], ["Al", 0.2773, 0.6561, 0.7974], ["O", 0.9734, 0.3197, 0.8136], ["O", 0.4646, 0.4802, 0.9656], ["Al", 0.6713, 0.9477, 0.8218], ["O", 0.4824, 0.4999, 0.6312], ["O", 0.3115, 0.9823, 0.6799], ["N", 0.2603, 0.0927, 0.7402], ["O", 0.9668, 0.9418, 0.7423], ["O", 0.6877, 0.2499, 0.6759], ["O", 0.0635, 0.8799, 0.7945], ["N", 0.8354, 0.6809, 0.6336], ["Al", 0.527, 0.8443, 0.7134], ["Al", 0.0187, 0.39, 0.7387], ["O", 0.6348, 0.5914, 0.8215], ["Al", 0.0026, 0.7145, 0.8116], ["O", 0.8626, 0.2771, 0.8721], ["O", 0.9256, 0.6525, 0.687], ["O", 0.7084, 0.6457, 0.8925], ["O", 0.8457, 0.0576, 0.9111], ["Al", 0.9467, 0.2226, 0.8453], ["Al", 0.3312, 0.327, 0.9436], ["O", 0.5451, 0.0081, 0.8183], ["N", 0.8856, 0.5251, 0.9118], ["O", 0.982, 0.2735, 0.6758], ["Al", 0.9911, 0.6686, 0.6498], ["Al", 0.2155, 0.3446, 0.8871], ["N", 0.0096, 0.5099, 0.9612], ["Ca", 0.6888, 0.4841, 0.6651], ["O", 0.1189, 0.2499, 0.8555], ["Al", 0.5557, 0.4658, 0.8839], ["O", 0.2805, 0.9612, 0.8562], ["Al", 0.1907, 0.0156, 0.6542], ["N", 0.3375, 0.1731, 0.6338], ["Al", 0.1338, 0.4547, 0.6737], ["Al", 0.412, 0.2227, 0.7668], ["O", 0.0054, 0.0182, 0.963], ["Al", 0.7865, 0.383, 0.8847], ["Al", 0.168, 0.761, 0.8546], ["O", 0.6235, 0.6621, 0.6777], ["Ca", 0.1884, 0.3373, 0.7926], ["Al", 0.0009, 0.606, 0.7166], ["N", 0.1641, 0.8305, 0.6368], ["O", 0.6289, 0.7975, 0.63], ["O", 0.5734, 0.7851, 0.8428], ["O", 0.6545, 0.328, 0.6293], ["N", 0.6619, 0.3309, 0.9624], ["N", 0.1251, 0.5342, 0.7091], ["N", 0.1341, 0.52, 0.7693], ["Al", 0.5125, 0.1812, 0.6514], ["O", 0.1261, 0.1113, 0.6834], ["O", 0.5031, 0.9753, 0.9632], ["Al", 0.7555, 0.5423, 0.8337], ["O", 0.3476, 0.185, 0.9631], ["Ca", 0.4455, 0.4723, 0.7126], ["O", 0.2934, 0.7569, 0.881], ["O", 0.834, 0.0348, 0.8427], ["O", 0.1835, 0.362, 0.9658], ["O", 0.3661, 0.8067, 0.7742], ["Al", 0.3016, 0.9591, 0.7181], ["Al", 0.891, 0.6761, 0.8896], ["N", 0.5591, 0.4144, 0.7535], ["N", 0.4043, 0.5028, 0.8731], ["Ca", 0.1825, 0.0054, 0.931], ["Ca", 0.5035, 0.1813, 0.8262], ["N", 0.3675, 0.5581, 0.8053], ["O", 0.5859, 0.0017, 0.8806], ["N", 0.6558, 0.3956, 0.8609], ["O", 0.4483, 0.7943, 0.6781], ["O", 0.1707, 0.3129, 0.6326], ["O", 0.3162, 0.4799, 0.6732], ["Ca", 0.1391, 0.0465, 0.8333], ["Al", 0.4831, 0.5973, 0.8358], ["Ca", 0.714, 0.8584, 0.8808], ["Al", 0.2508, 0.6688, 0.7414], ["Al", 0.7425, 0.4562, 0.7648], ["Al", 0.9822, 0.1361, 0.9383], ["O", 0.4729, 0.9707, 0.7254], ["O", 0.3198, 0.2029, 0.8012], ["Ca", 0.564, 0.67, 0.7755], ["Al", 0.5292, 0.9792, 0.7793], ["Al", 0.3565, 0.8604, 0.6533], ["N", 0.4961, 0.015, 0.634], ["Al", 0.8451, 0.2929, 0.655], ["N", 0.9546, 0.7115, 0.8516], ["N", 0.0078, 0.2065, 0.7422], ["O", 0.8514, 0.9402, 0.6715]]}, "definitions": "The barrier for holes is the channel's valence edge less the insulator's, and that for electrons is the insulator's conduction edge less the channel's. By our own rule, the glass's valence edge passes over one filled level for every 20 anions, which in oxides usually puts it 0.2 to 0.7 eV under the highest, and with nitrogen can put it further. Its conduction edge passes over up to as many empty levels that are spread over fewer than ten atoms.", "run_times": ["r²SCAN and HSE06 on the channel's crystal (8 atoms): 8 s on 16 vCPUs (Intel Xeon).", "melt, quench and vibrations of the glass with PET-MAD, 6 runs (122 atoms): 1,854 to 3,709 s each on 4 vCPUs (AMD EPYC).", "r²SCAN relaxation of the glass in the DFT code, 6 runs (122 atoms): 168 to 503 s each on 16 vCPUs (AMD EPYC, Intel Xeon).", "levels of the glass in the DFT code, once with HSE06 and twice with dielectric-dependent PBE0, 6 runs (122 atoms): 201 to 718 s each on 16 vCPUs (Intel Xeon).", "melt and quench of the insulator on the channel with PET-MAD, 10 runs (298 atoms): 1,309 to 1,564 s each on 16 vCPUs (AMD EPYC).", "r²SCAN relaxation of the stack in the DFT code, 10 runs (394 atoms): 174 to 1,010 s each on 16 vCPUs (AMD EPYC, Intel Xeon)."]}